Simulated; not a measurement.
{"formula": "Ba3Bi2Se6", "space_group": "C2/m", "property": "band gap under pressure", "method": {"name": "r²SCAN+rVV10, from cells of slightly less and more volume with the shape and atoms relaxed, at 0 K", "program": "dft", "known_error": "In our tests of r²SCAN on nine mostly stiff crystals without moments, the gap's dE/d ln V was on average 1.0 eV from the measured one and its dE/dP 7 meV per GPa, though a soft crystal's error per GPa can be many times that."}, "notes": ["The remaining notes are on the crystal's structure and ground state.", "The ground state's band edges weren't searched for again with spin–orbit coupling, so its gap with that may be too wide. The ground state's two gaps alone don't show whether spin–orbit coupling has inverted the bands.", "Without spin–orbit coupling, the gap in r²SCAN+rVV10 of a compound of Pb, Bi or Po can be far wider than the real one, as it is in PbTe and Bi₂Te₃.", "With spin–orbit coupling a gap in r²SCAN+rVV10 is usually too narrow, unless the bands are inverted, so it needn't be nearer the real one than the gap without."], "caution": "Some of these results are doubtful; see the notes after them.", "structure": {"cell": {"a": 14.861, "b": 4.388, "c": 22.179, "beta": 92.66}, "sites": [["Ba", "4i", 0.0943, 0, 0.3674], ["Ba", "4i", 0.1573, 0, 0.7623], ["Ba", "4i", 0.3656, 0, 0.0455], ["Bi", "4i", 0.1001, 0, 0.1372], ["Bi", "4i", 0.3663, 0, 0.4498], ["Se", "2a", 0, 0, 0], ["Se", "2c", 0, 0, 0.5], ["Se", "4i", 0.1896, 0, 0.2462], ["Se", "4i", 0.256, 0, 0.5797], ["Se", "4i", 0.275, 0, 0.9042], ["Se", "4i", 0.4383, 0, 0.34], ["Se", "4i", 0.4789, 0, 0.1719]], "relaxed_in": "r²SCAN+rVV10", "starting_structure": "a calculated one from the Open Quantum Materials Database"}, "values": {"gap_slope_with_pressure_meV_per_GPa": 7.2, "gap_slope_with_log_volume_eV": -0.3, "least_direct_gap_slope_with_log_volume_eV": 0.39, "hydrostatic_bulk_modulus_GPa": 42.1}, "ground_state": {"method": "r²SCAN+rVV10", "program": "dft", "energy_above_hull_meV_per_atom": 50, "band_gap_eV": 0.93, "band_gap_with_spin_orbit_eV": 0.62, "magnetic_order": "none"}, "notes_on_the_results": {"notes": ["With 2% less and more volume (steps of 0.02 in ln V), and the shape and atoms relaxed, the pressure changes by +0.88 and −0.80 GPa, which is a bulk modulus of 42.1 GPa. Each 1% of volume changes a by 0.25%, b by 0.31% and c by 0.44%, and the angles too.", "The r²SCAN+rVV10 gap changes by +6 meV when squeezed and by −6 meV when stretched, so dE/d ln V is −0.30 eV and dE/dP is 7.2 meV per GPa.", "The least direct gap changes by −7 meV when squeezed and by +9 meV when stretched, so its dE/d ln V is 0.39 eV and its dE/dP is −9.3 meV per GPa.", "A slope of under 1 eV in the volume is within the method's error, so even its sign is unsure.", "Spin–orbit coupling may invert the bands, and these values, which leave it out, could then be far off."]}, "run_times": {"this_property": ["r²SCAN+rVV10 relaxation in a fixed cell, 7 runs (22 atoms, 54 k-points): from 28 s (1 step) to 75 s (5 steps) on 16 vCPUs, summing to 6.1 min.", "r²SCAN+rVV10 single point with band energies, 3 runs (22 atoms, 40 k-points, bands at 33 k-points): 15 to 40 s each on 16 vCPUs, summing to 83 s.", "Together these used 2.0 vCPU-hours."]}}